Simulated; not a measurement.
{"formula": "SrNiSn3", "space_group": "I4mm", "property": "phonon spectrum", "method": {"name": "harmonic phonons by finite displacements in r²SCAN", "program": "The DFT code for the forces and phonopy 4.13 for the interpolation, with our own scripts for the force constants and sums", "known_error": "In our tests on crystals that r²SCAN makes metals without moments, the entropy at 298 K was typically 2% from the measured one and at worst 13% too low (13 crystals), the highest optical frequency at Γ, without any longitudinal shift, typically 4% and at worst 14% (14), and the zone's boundary wasn't tested."}, "notes": ["The force constants are from frozen waves at 10 distinct wavevectors, on a superlattice that is at least 13 Å across.", "The electrons are smeared by 0.15 eV, which weakens any anomaly that comes from the Fermi surface.", "The sums over the modes are given whether or not the crystal survives to each temperature, and leave out anharmonicity, thermal expansion and the electrons' part.", "The k-points can move a metal's low modes far: in our tests a denser mesh raised one by half in one metal, and made a large imaginary one real in another.", "An instability that the Fermi surface causes between the calculated wavevectors could be missed, as could a weak one to a uniform strain.", "The Debye temperature is that of a Debye spectrum with the same mean frequency, and can lie far from the usual one, which rests on the sound waves.", "The dispersion's lines are in the reciprocal axes of the conventional cell, and run from Γ up to the wave that doubles the primitive cell. A point with * is interpolated, which is least sure for the lowest branches, and can make a real mode imaginary.", "Wavevectors q are in the reciprocal axes of the conventional cell.", "The values leave out spin–orbit coupling."], "values": {"has_imaginary_modes": false, "highest_frequency_cm-1": 222, "optical_frequencies_at_gamma_cm-1": [70, 70, 93, 98, 100, 100, 126, 126, 154, 204, 204, 216], "frequencies_at_zone_boundary_cm-1": {"q = (0, 0, 1)": [44, 44, 64, 64, 90, 90, 94, 95, 105, 117, 134, 134, 204, 204, 216], "q = (1/2, 1/2, 0)": [56, 66, 71, 74, 76, 100, 103, 122, 131, 138, 148, 166, 175, 181, 222], "q = (1/2, 0, 1/2)": [56, 66, 68, 74, 81, 96, 108, 111, 112, 116, 134, 154, 180, 205, 219]}, "dispersion_cm-1": {"(ζ, 0, 0)": {"ζ = 0": [0, 0, 0, 70, 70, 93, 98, 100, 100, 126, 126, 154, 204, 204, 216], "ζ = 1/4*": [36, 36, 62, 76, 77, 87, 98, 101, 116, 117, 132, 151, 196, 205, 218], "ζ = 1/2": [62, 65, 70, 76, 78, 95, 105, 111, 111, 119, 134, 154, 180, 205, 219], "ζ = 3/4*": [55, 58, 70, 73, 88, 88, 102, 106, 111, 125, 127, 134, 194, 204, 220], "ζ = 1": [44, 44, 64, 64, 90, 90, 94, 95, 105, 117, 134, 134, 204, 204, 216]}, "(ζ, ζ, 0)": {"ζ = 0": [0, 0, 0, 70, 70, 93, 98, 100, 100, 126, 126, 154, 204, 204, 216], "ζ = 1/8*": [22, 26, 47, 74, 82, 85, 95, 101, 110, 121, 131, 152, 201, 203, 217], "ζ = 1/4": [40, 52, 74, 79, 88, 91, 95, 105, 111, 128, 140, 148, 193, 199, 219], "ζ = 3/8*": [55, 67, 71, 77, 81, 83, 116, 118, 120, 133, 146, 156, 182, 190, 221], "ζ = 1/2": [56, 66, 71, 74, 76, 100, 103, 122, 131, 138, 148, 166, 175, 181, 222]}, "(0, 0, ζ)": {"ζ = 0": [0, 0, 0, 70, 70, 93, 98, 100, 100, 126, 126, 154, 204, 204, 216], "ζ = 1/4*": [15, 15, 29, 70, 70, 95, 98, 98, 98, 127, 127, 151, 204, 204, 217], "ζ = 1/2": [29, 29, 57, 68, 68, 94, 94, 98, 99, 131, 131, 141, 204, 204, 217], "ζ = 3/4*": [39, 39, 65, 65, 81, 91, 91, 96, 103, 127, 133, 133, 204, 204, 216], "ζ = 1": [44, 44, 64, 64, 90, 90, 94, 95, 105, 117, 134, 134, 204, 204, 216]}}, "density_of_states": {"bin_width_cm-1": 20, "percent_of_modes": [0, 2, 8, 17, 16, 15, 14, 7, 1, 8, 8, 3]}, "mean_frequency_cm-1": 118, "mean_frequency_by_element_cm-1": {"Sr": 96, "Ni": 172, "Sn": 108}, "debye_temperature_of_the_mean_frequency_K": 226, "widest_gap_cm-1": 11, "branch_groups": [{"branches": 12, "range_cm-1": [0, 166], "kinetic_energy_percent": {"Sn": 68, "Sr": 25}}, {"branches": 2, "range_cm-1": [175, 205], "kinetic_energy_percent": {"Ni": 72, "Sn": 28}}, {"branches": 1, "range_cm-1": [216, 222], "kinetic_energy_percent": {"Ni": 73, "Sn": 26}}], "zero_point_energy_meV_per_atom": 21.9, "vibrational_free_energy_meV_per_atom": {"50 K": 21, "100 K": 15, "200 K": -12, "298 K": -50, "600 K": -210, "1000 K": -483}, "vibrational_entropy_J_per_K_mol_atoms": {"50 K": 6.4, "100 K": 17.3, "200 K": 32.3, "298 K": 41.8, "600 K": 59.0, "1000 K": 71.6}, "isochoric_heat_capacity_J_per_K_mol_atoms": {"50 K": 11.5, "100 K": 19.4, "200 K": 23.3, "298 K": 24.2, "600 K": 24.7, "1000 K": 24.9}, "isochoric_specific_heat_at_298_K_J_per_g_K": 0.241, "mean_on_site_force_constant_N_per_m": {"Sr": 51, "Ni": 112, "Sn": 94}, "rms_displacement_along_one_axis_at_298_K_Å": {"Sr": 0.115, "Ni": 0.096, "Sn": 0.099}, "rms_displacement_along_one_axis_at_0_K_Å": {"Sr": 0.047, "Ni": 0.045, "Sn": 0.04}, "rms_displacement_by_axis_at_298_K_Å": {"Sr": {"c": 0.116, "perpendicular to c": 0.114}, "Ni": {"c": 0.092, "perpendicular to c": 0.098}, "Sn": {"c": 0.097, "perpendicular to c": 0.099}}}, "structure": {"cell": {"a": 4.74, "c": 10.919}, "sites": [["Sr", "2a", 0, 0, 0], ["Ni", "2a", 0, 0, 0.3408], ["Sn", "2a", 0, 0, 0.5688], ["Sn", "4b", 0, 0.5, 0.2499]], "relaxed_in": "r²SCAN", "starting_structure": "a measured one from the Crystallography Open Database"}, "ground_state": {"method": "r²SCAN", "program": "dft", "energy_above_hull_meV_per_atom": 7, "magnetic_order": "none"}, "notes_on_the_results": {"notes": ["The zone's boundary is listed only where a wave doubles the cell. The softest mode there has 74% of its kinetic energy on Sn, 15% on Ni and 10% on Sr, and moves the atoms mostly perpendicular to c."]}, "run_times": {"this_property": ["r²SCAN single point (5 atoms, 1,024 k-points): 22 s on 4 vCPUs (AMD EPYC).", "r²SCAN single point, 58 runs: from 18 s (5 atoms, 1,024 k-points) to 4.0 min (20 atoms, 256 k-points) on 16 vCPUs, summing to 69 min.", "phonopy, phonon spectrum and thermal properties from given force constants (5 atoms): 2 s on 4 vCPUs (AMD EPYC).", "phonopy, phonon density of states from given force constants (5 atoms): 2 s on 4 vCPUs (AMD EPYC).", "phonopy, phonon dispersion from given force constants (5 atoms): 2 s on 4 vCPUs (AMD EPYC).", "Together these used 19 vCPU-hours."]}}